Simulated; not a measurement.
{"formula": "CaCuGe", "space_group": "P6_3/mmc", "property": "electric field gradients and quadrupole couplings", "method": {"name": "r²SCAN", "program": "dft", "known_error": "In our tests on 74 crystals, none a known magnet or with a U, 83 quadrupole couplings lay typically 10% from the measured ones, but small ones can be far off, and in four salts with nearly degenerate d orbitals Fe's Mössbauer splittings were mostly 1.6 to 3 times too large."}, "notes": ["The gradients are for atoms at rest. Vzz is the tensor's principal value of largest size. A coupling is the size of eQVzz/h, for the isotope's tabulated quadrupole moment Q (Stone, IAEA, INDC(NDS)-0833, 2021).", "The gradients are those of the magnetic state, whose order, uneven filling of the orbitals or slight distortion can give a site a gradient or an asymmetry that the structure's symmetry forbids. Where it makes a site's atoms differ, the largest is given. An NQR line leaves out the hyperfine field of that order, which would split it."], "caution": "Some of these results are doubtful; see the notes after them.", "values": {"sites": {"Ca": {"Vzz_1e21_V_per_m2": -0.64, "asymmetry": 0.0, "isotope": "43Ca", "quadrupole_coupling_size_MHz": 0.633, "highest_NQR_line_MHz": 0.136}, "Cu": {"Vzz_1e21_V_per_m2": 4.71, "asymmetry": 0.0, "Vzz_axis": "along c", "isotope": "63Cu", "quadrupole_coupling_size_MHz": 25.1, "highest_NQR_line_MHz": 12.5}, "Ge": {"Vzz_1e21_V_per_m2": 3.34, "asymmetry": 0.0, "isotope": "73Ge", "quadrupole_coupling_size_MHz": 15.8, "highest_NQR_line_MHz": 2.64}}}, "structure": {"cell": {"a": 4.14, "c": 8.307}, "sites": [["Ca", "2a", 0, 0, 0], ["Cu", "2c", "1/3", "2/3", 0.25], ["Ge", "2d", "1/3", "2/3", 0.75]], "relaxed_in": "r²SCAN", "starting_structure": "a calculated one from the Alexandria database"}, "ground_state": {"method": "r²SCAN", "program": "dft", "energy_above_hull_meV_per_atom": 28, "magnetic_order": "ferromagnetic"}, "notes_on_the_results": {"notes": ["By Löwdin's projections, Cu's d orbitals hold 9.70 electrons, and dxy + dx²−y² − (dxz + dyz)/2 − dz² is −0.08, with z along the axis of Vzz. These counts move charge from anions to cations, so they compare only between sites with like neighbours, and to about 0.03 electron. A positive imbalance makes Vzz more positive, but uneven p orbitals, which aren't counted, often outweigh it.", "At Ca and Ge, a coarser mesh of k-points may change the gradient by up to a quarter, or by 0.04 × 10²¹ V/m² where it is small.", "The remaining notes are on the crystal's structure and ground state.", "The crystal lies 28 meV per atom above another structure of this formula, one from the Materials Project in space group Pnma.", "DFT often gives a metal weak moments that the real one lacks, so this one's may not be real."]}, "run_times": {"this_property": ["r²SCAN single point with electric field gradients, 2 runs (6 atoms, spin-polarised): 24 s (1,800 k-points) and 53 s (4,000 k-points) on 16 vCPUs (Intel Xeon).", "r²SCAN single point (6 atoms, 864 k-points, spin-polarised): 74 s on 4 vCPUs (Intel Xeon).", "Together these used 25 vCPU-minutes."]}}